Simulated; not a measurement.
{"formula": "MnF2", "space_group": "Pbcn", "property": "orbital make-up of the electronic states", "method": {"name": "r²SCAN+U (U = 1.7 eV on Mn), with Löwdin's projections of the states", "program": "our DFT code", "known_error": "In our tests on eleven compounds of Cr to Ni, VASP's U, which acts on other orbitals than our DFT code's, gave the d states 1 to 9 points more of the valence edge, in one made the lowest empty state another band's, and moved the d states' centre up by up to 0.4 eV and the anion's p down by up to 0.6 in the five where those were compared, while another choice of orbitals often changes a share by 10 to 60% of itself."}, "notes": ["Our DFT code projects the states on free atoms' orbitals, made orthogonal by Löwdin's method, and our own script averages over energy, so counts and shares are approximate.", "A shell's centre is the mean energy of the middle 80% of its filled states, over all its element's atoms, and its marks are the means around their 10% and 90% points. Its count includes its share of the bonds, so a formally empty shell has one too.", "What a shell has below the lowest energy that is counted, as in the 2s bands of N, O and F, is left out, so its count can be short.", "Energies are from the valence-band top, and states are counted down to −12 eV. A shell may have gaps between its marks, so its centre is a mean and needn't be a level. Weight in a distant band can pull a mark far out, and the centre too.", "The U lowers the filled states of the shell that it acts on and raises the empty ones, so these figures depend on its size.", "The shares of the highest filled and the lowest empty state are means over any states that are degenerate with them. Those within 0.3 eV can differ, since a flatter band nearby can outweigh that state.", "The remaining notes are on the crystal's structure and ground state.", "In our tests on five chlorides and bromides, the gap in r²SCAN with a U was up to 1.5 eV too narrow. We have tested no fluoride, whose gap may be several eV too narrow.", "r²SCAN+U can choose the wrong magnetic order, or give one to a crystal that really has none."], "caution": "Some of these results are doubtful; see the notes after them.", "values": {"filled_shells": {"Mn 3d": {"electrons_per_atom": 5.1, "centre_eV": -1.68, "lower_mark_eV": -5.1, "upper_mark_eV": -0.2}, "F 2p": {"electrons_per_atom": 5.8, "centre_eV": -4.49, "lower_mark_eV": -5.8, "upper_mark_eV": -2.6}}, "shares_within_0.3_eV_of_the_valence_band_top_percent": {"Mn 3d": 70, "F 2p": 28, "the rest": 2}, "shares_within_0.3_eV_of_the_conduction_band_bottom_percent": {"F 2p": 2, "the rest": 98}, "shares_of_the_highest_filled_state_percent": {"Mn 3d": 68, "F 2p": 31, "the rest": 1}, "shares_of_the_lowest_empty_state_percent": {"the rest": 99}}, "structure": {"cell": {"a": 4.956, "b": 5.817, "c": 5.365}, "sites": [["Mn", "4c", 0, 0.1708, 0.25], ["F", "8d", 0.2285, 0.1059, 0.5789]], "relaxed_in": "r²SCAN+U (U = 1.7 eV on Mn)", "starting_structure": "a calculated one from the Materials Project"}, "ground_state": {"method": "r²SCAN+U", "program": "our DFT code", "energy_above_hull_meV_per_atom": 0, "magnetic_order": "antiferromagnetic"}, "notes_on_the_results": {"notes": ["The rest of the states lies in shells that aren't named, such as most elements' outer s, or in no orbital, as between the atoms. At the conduction-band bottom it is so large that the named shells are a poor description. Most metals' empty p shells aren't projected on, so their neighbours' counts and shares take in part of that weight.", "The remaining notes are on the crystal's structure and ground state.", "The crystal's relaxation began in space group P-42m with 12 atoms in the primitive cell, and didn't keep that symmetry.", "In rougher runs, whose k-points may differ, another magnetic order has nearly the lowest one's energy, and a gap in r²SCAN+U that is about 0.4 eV wider.", "Against the structure on which the magnetic orders were first compared, the lowest one's relaxation strains the crystal by up to 4.2% and shifts atoms by up to 0.80 Å."]}, "run_times": {"this_property": ["Our DFT code, r²SCAN+U single point with density of states (24 atoms, 75 k-points, 605-point k-mesh for the density of states, spin-polarised): 96 s on 16 vCPUs (AMD EPYC)."]}}